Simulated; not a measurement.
{"material": "amorphous SiO₂/largely crystalline HfO₂ with an oxide layer of 50% Al and 50% Eu", "family": "dipole layers between amorphous silica and largely crystalline hafnia", "design": {"dopant": "Eu", "codopant": "Al", "share": 50}, "added_cations_1e14_per_cm2": {"Al": 3.63, "Eu": 3.63}, "method": "Learned potentials made this structure. NEP89 quenched the two films, and PET-MAD relaxed them, and then, with every mass set to 25 u, melted the middle of the stack at 5000 K, held it at 3200 K for 4.5 ps, cooled it to 1400 K in 9 ps and then to 100 K, and relaxed it. r²SCAN in VASP at 420 eV (PAW, Γ point, dipole correction) then relaxed it for up to 12 steps, towards 0.12 eV/Å. Atoms tagged 0 stayed where the potentials put them, and those tagged 2 moved as one body. A threshold shift is the vacuum step of a blank, which is the same stack with a layer of HfO₂, less this stack's. The learned potential is poor for open 4f shells, so it melted Y in place of Eu, and only the DFT relaxation tells the two apart. There Eu is trivalent, with its 4f electrons held in the core, so their levels are left out of the gap. Our DFT code has no PAW file of Eu, Gd or Yb with 4f in the core, so VASP calculated these cells. The undoped ones are our DFT code's.", "check_against_measurements": "This method missed its check: for six elements, differences between mean shifts were 0.32 V off, where 0.25 was allowed and predicting no change gives 0.44. That supports a large change's direction, and not its size. The other quantities are unchecked. Measured with Al alone, in other stacks: +40 mV for each 10¹⁴/cm² (Suarez-Segovia et al., IEEE Electron Device Letters), and +0.12 V for 0.56 nm of its oxide (Zheng et al., IEEE Transactions on Electron Devices, 2022). No measured shift was compared for Eu.", "limits": "There is no silicon channel, gate metal or fixed charge, and the layer was put at the interface by hand. The potentials have no explicit long-range electrostatics. PET-MAD's energies favour large dipoles more than r²SCAN's do, so it probably exaggerates differences between layers. The slab's free faces can set its gap. The melt's height is fixed by an assumed volume for each oxide, which the added thickness mostly repeats.", "note": "This is one small glass. Its step scatters from glass to glass by 0.6 to 1.2 V, depending on the layer, so only the mean of many is a prediction. A state's shares are of its weight inside VASP's PAW spheres, and another division would give other shares.", "zero_of_the_shifts": "The blank only adds HfO₂ to HfO₂, which should shift nothing, yet its vacuum step lies 0.26 ± 0.05 V from that of the stack with no layer, for an unknown cause. So the zero of these shifts is unsure by about that much, and those from the blank were mostly more negative than the measured ones. This layer's mean shift is negative from the blank and positive from the stack with no layer, so the calculation doesn't show which way it moves a threshold.", "threshold_shift_of_all_cells_V": {"mean": -0.202, "standard_error": 0.072, "cells": 128, "mean_from_the_stack_with_no_layer": 0.062}, "r2SCAN": {"vacuum_step_hafnia_less_silica_eV": 0.581, "slab_gap_eV": 3.129, "highest_filled_state_shares": {"O": 0.95, "Si": 0.0, "Hf": 0.05, "Eu": 0.0, "Al": 0.0}, "lowest_empty_state_shares": {"O": 0.61, "Si": 0.3, "Hf": 0.0, "Eu": 0.09, "Al": 0.0}, "threshold_shift_V": -2.241, "largest_force_left_eV_per_angstrom": 0.104, "dopants": {"Al": {"effective_coordination_number": 4.41, "oxygen_bond_angstrom": 1.802, "share_of_its_oxygens_on_Si": 0.28, "share_of_its_oxygens_on_Hf": 0.67}, "Eu": {"effective_coordination_number": 5.21, "oxygen_bond_angstrom": 2.282, "share_of_its_oxygens_on_Si": 0.33, "share_of_its_oxygens_on_Hf": 0.56}}, "Si_O_Si_bridges": 42, "oxygens_on_one_Si": 10, "O_O_bonds": 0}, "structure_from_the_learned_potentials": {"cell_angstrom": [10.5, 10.5, 29.0], "elements": "O O O O O O Si O O O O Si O Si O O O O O O Si Si O O O Si O O Si Si O O Si O O O Si Si O O O Si O Si O Si O O O O O Si Si Si O O Si Si O Si O Si O Si O O O Si O O O Si O Hf Hf O O Hf O Hf Hf O O Hf O O Hf O O O O O Hf Hf Hf O O O O O O Hf O Hf O O O Hf O Hf O Hf Hf Hf O O Hf O O O O O O Hf O O O O O O O O Hf O O O Hf Hf O O Hf Hf O O O O O Eu O O Al Al O O Al Al Eu Eu O Eu O O O O", "tags": "01110010100100101010101110010100001011001011010001100111001001001101110112221122112222222111111122212222122211122111112121111222112112212122211111111111111111111111", "positions_angstrom": [[5.513, 0.102, 5.63], [9.862, 0.523, 9.93], [0.106, 6.464, 12.249], [6.173, 7.016, 10.362], [1.048, 9.253, 6.393], [4.401, 6.578, 8.518], [4.302, 3.798, 9.694], [0.268, 1.223, 5.589], [6.826, 8.923, 12.054], [9.171, 1.807, 7.575], [7.974, 6.078, 5.46], [6.434, 10.454, 11.734], [6.774, 4.021, 6.439], [9.333, 6.546, 8.202], [9.13, 2.428, 13.972], [2.059, 8.61, 8.707], [9.628, 8.773, 11.325], [5.366, 3.629, 8.52], [9.478, 6.617, 9.805], [2.837, 3.448, 9.08], [5.084, 7.728, 9.45], [8.251, 4.642, 6.239], [6.593, 5.551, 15.208], [8.101, 6.702, 12.061], [7.681, 0.897, 12.255], [6.03, 10.327, 8.644], [4.247, 4.987, 6.476], [6.424, 0.239, 10.125], [10.263, 1.562, 8.727], [2.43, 8.521, 10.258], [8.074, 7.434, 7.648], [4.642, 2.486, 6.221], [9.298, 1.867, 5.955], [9.106, 3.44, 5.517], [10.425, 0.617, 12.508], [2.879, 0.58, 6.129], [8.78, 0.974, 13.452], [1.599, 5.988, 11.897], [4.71, 0.629, 8.103], [7.489, 8.835, 5.534], [2.492, 0.678, 13.503], [4.408, 0.924, 6.513], [2.119, 7.05, 10.808], [1.432, 1.592, 12.735], [7.22, 0.104, 7.59], [2.819, 7.153, 14.466], [5.75, 8.758, 8.407], [9.016, 5.047, 7.628], [2.831, 7.26, 6.573], [1.828, 1.978, 11.192], [1.552, 9.682, 10.994], [1.318, 0.357, 6.509], [1.547, 7.996, 7.3], [1.598, 3.26, 10.213], [2.545, 5.962, 13.232], [1.539, 4.572, 11.126], [7.268, 7.373, 6.214], [4.265, 6.544, 6.896], [8.426, 10.434, 14.586], [5.257, 3.793, 6.908], [1.049, 0.831, 8.046], [6.609, 7.327, 11.916], [5.643, 7.14, 6.254], [7.098, 10.354, 5.978], [4.576, 4.066, 11.186], [4.044, 8.623, 10.347], [0.276, 7.023, 7.582], [10.481, 10.11, 11.112], [5.592, 6.667, 12.897], [0.247, 2.975, 9.377], [8.124, 0.929, 5.317], [9.452, 7.14, 11.343], [2.132, 1.946, 19.748], [0.357, 1.82, 23.253], [0.357, 7.074, 23.251], [5.61, 2.973, 23.674], [0.42, 10.099, 18.076], [8.146, 5.409, 16.389], [9.111, 8.224, 23.676], [9.108, 9.659, 22.147], [0.245, 0.969, 19.58], [9.128, 9.929, 19.976], [2.102, 8.222, 23.677], [7.357, 7.076, 23.256], [7.357, 0.57, 21.666], [3.856, 0.57, 21.664], [2.107, 4.408, 22.154], [5.608, 8.224, 23.683], [9.108, 5.782, 23.624], [5.588, 4.681, 19.982], [3.741, 4.687, 18.039], [2.026, 4.694, 19.998], [5.482, 8.537, 18.332], [2.207, 8.713, 18.514], [7.165, 0.704, 19.366], [8.994, 7.165, 19.515], [7.361, 3.296, 21.86], [3.857, 5.821, 21.669], [0.36, 5.813, 21.671], [6.511, 6.575, 17.6], [0.359, 3.287, 21.862], [3.857, 7.072, 23.255], [5.604, 0.532, 23.621], [2.106, 9.657, 22.146], [4.989, 0.202, 12.333], [0.357, 8.537, 21.853], [2.11, 5.78, 23.626], [5.609, 4.413, 22.15], [2.121, 7.23, 19.917], [3.832, 0.864, 19.523], [4.064, 6.373, 15.196], [5.607, 9.661, 22.152], [9.111, 4.411, 22.153], [7.216, 5.924, 19.57], [5.625, 7.215, 19.871], [9.256, 4.648, 19.948], [2.062, 3.45, 18.248], [5.597, 9.88, 19.965], [2.105, 2.969, 23.682], [2.129, 9.947, 20.062], [3.858, 3.295, 21.865], [0.588, 7.612, 17.966], [3.78, 7.412, 18.033], [3.849, 5.993, 19.553], [6.712, 1.436, 17.468], [9.106, 0.53, 23.62], [3.858, 8.544, 21.866], [0.357, 0.563, 21.668], [5.537, 1.944, 19.688], [0.203, 2.67, 18.493], [7.356, 5.822, 21.672], [9.08, 7.174, 16.708], [9.31, 8.719, 18.289], [9.108, 2.972, 23.679], [5.605, 5.782, 23.624], [8.73, 1.92, 19.508], [7.358, 1.826, 23.249], [0.4, 6.079, 19.557], [7.356, 8.544, 21.865], [2.106, 0.527, 23.618], [3.856, 1.822, 23.25], [10.415, 3.454, 15.188], [3.862, 9.91, 18.074], [7.424, 9.496, 17.986], [1.541, 3.046, 16.253], [3.617, 2.071, 17.717], [7.538, 4.419, 18.166], [4.821, 4.856, 13.673], [1.57, 7.252, 15.451], [3.242, 8.507, 13.731], [9.08, 3.396, 18.546], [0.327, 6.521, 16.456], [1.226, 2.881, 13.623], [0.655, 5.189, 17.733], [3.932, 10.102, 13.591], [5.578, 6.807, 16.018], [5.501, 3.307, 17.922], [6.644, 10.448, 15.881], [4.673, 0.278, 15.022], [3.299, 1.914, 15.494], [9.02, 3.468, 16.64], [5.685, 8.522, 16.214], [4.724, 3.367, 15.193], [9.988, 5.377, 15.221]]}, "structure_after_r2SCAN": {"cell_angstrom": [10.5, 10.5, 29.0], "elements": "O O O O O O Si O O O O Si O Si O O O O O O Si Si O O O Si O O Si Si O O Si O O O Si Si O O O Si O Si O Si O O O O O Si Si Si O O Si Si O Si O Si O Si O O O Si O O O Si O Hf Hf O O Hf O Hf Hf O O Hf O O Hf O O O O O Hf Hf Hf O O O O O O Hf O Hf O O O Hf O Hf O Hf Hf Hf O O Hf O O O O O O Hf O O O O O O O O Hf O O O Hf Hf O O Hf Hf O O O O O Eu O O Al Al O O Al Al Eu Eu O Eu O O O O", "tags": "01110010100100101010101110010100001011001011010001100111001001001101110112221122112222222111111122212222122211122111112121111222112112212122211111111111111111111111", "positions_angstrom": [[5.513, 0.102, 5.63], [9.83, 0.506, 9.894], [0.062, 6.46, 12.222], [6.178, 7.012, 10.342], [1.048, 9.253, 6.393], [4.401, 6.578, 8.518], [4.306, 3.746, 9.699], [0.268, 1.223, 5.589], [6.819, 8.935, 12.006], [9.171, 1.807, 7.575], [7.974, 6.078, 5.46], [6.365, 10.452, 11.717], [6.774, 4.021, 6.439], [9.333, 6.546, 8.202], [9.032, 2.508, 13.817], [2.059, 8.61, 8.707], [9.575, 8.766, 11.3], [5.366, 3.629, 8.52], [9.446, 6.612, 9.8], [2.837, 3.448, 9.08], [5.08, 7.728, 9.451], [8.251, 4.642, 6.239], [6.517, 5.568, 15.072], [8.05, 6.696, 12.066], [7.574, 0.927, 12.243], [6.03, 10.327, 8.644], [4.247, 4.987, 6.476], [6.394, 0.267, 10.114], [10.263, 1.562, 8.727], [2.419, 8.518, 10.263], [8.074, 7.434, 7.648], [4.642, 2.486, 6.221], [9.298, 1.867, 5.955], [9.106, 3.44, 5.517], [10.353, 0.632, 12.445], [2.879, 0.58, 6.129], [8.722, 1.021, 13.389], [1.553, 5.985, 11.874], [4.71, 0.629, 8.103], [7.489, 8.835, 5.534], [2.388, 0.6, 13.405], [4.408, 0.924, 6.513], [2.103, 7.045, 10.796], [1.359, 1.574, 12.693], [7.22, 0.104, 7.59], [2.717, 7.107, 14.45], [5.75, 8.758, 8.407], [9.016, 5.047, 7.628], [2.831, 7.26, 6.573], [1.803, 1.979, 11.164], [1.504, 9.666, 10.972], [1.318, 0.357, 6.509], [1.547, 7.996, 7.3], [1.58, 3.263, 10.197], [2.468, 5.92, 13.211], [1.505, 4.582, 11.084], [7.268, 7.373, 6.214], [4.265, 6.544, 6.896], [8.462, 10.479, 14.538], [5.257, 3.793, 6.908], [1.049, 0.831, 8.046], [6.566, 7.34, 11.91], [5.643, 7.14, 6.254], [7.098, 10.354, 5.978], [4.583, 3.989, 11.192], [4.033, 8.618, 10.34], [0.276, 7.023, 7.582], [10.435, 10.094, 11.09], [5.493, 6.722, 12.854], [0.235, 2.985, 9.349], [8.124, 0.929, 5.317], [9.398, 7.136, 11.343], [1.882, 1.928, 19.682], [0.091, 1.806, 23.146], [0.091, 7.06, 23.144], [5.344, 2.959, 23.568], [0.152, 10.086, 17.988], [8.004, 5.403, 16.329], [8.845, 8.21, 23.569], [8.842, 9.645, 22.04], [0.004, 0.946, 19.499], [8.881, 9.904, 19.887], [1.836, 8.208, 23.57], [7.091, 7.062, 23.149], [7.091, 0.556, 21.56], [3.59, 0.556, 21.557], [1.841, 4.394, 22.047], [5.342, 8.21, 23.577], [8.842, 5.768, 23.518], [5.35, 4.687, 19.874], [3.446, 4.699, 17.973], [1.751, 4.69, 19.912], [5.221, 8.542, 18.223], [1.965, 8.697, 18.436], [6.928, 0.683, 19.317], [8.743, 7.139, 19.408], [7.095, 3.282, 21.753], [3.591, 5.807, 21.562], [0.094, 5.799, 21.565], [6.311, 6.512, 17.488], [0.093, 3.273, 21.755], [3.591, 7.058, 23.149], [5.338, 0.518, 23.514], [1.84, 9.643, 22.039], [4.895, 0.141, 12.278], [0.091, 8.523, 21.746], [1.844, 5.766, 23.519], [5.343, 4.399, 22.043], [1.871, 7.22, 19.821], [3.589, 0.849, 19.444], [3.973, 6.332, 15.147], [5.341, 9.647, 22.045], [8.845, 4.397, 22.046], [6.978, 5.916, 19.488], [5.399, 7.208, 19.729], [9.028, 4.625, 19.873], [1.814, 3.432, 18.216], [5.335, 9.862, 19.853], [1.839, 2.955, 23.575], [1.866, 9.94, 19.959], [3.592, 3.281, 21.758], [0.348, 7.61, 17.896], [3.539, 7.417, 17.958], [3.598, 5.998, 19.465], [6.541, 1.427, 17.422], [8.84, 0.516, 23.513], [3.592, 8.53, 21.76], [0.091, 0.549, 21.561], [5.297, 1.91, 19.609], [-0.031, 2.632, 18.403], [7.09, 5.808, 21.565], [8.876, 7.193, 16.595], [9.071, 8.708, 18.216], [8.842, 2.958, 23.572], [5.339, 5.768, 23.517], [8.497, 1.896, 19.429], [7.092, 1.812, 23.142], [0.145, 6.072, 19.489], [7.09, 8.53, 21.758], [1.84, 0.513, 23.511], [3.59, 1.808, 23.143], [10.257, 3.486, 15.136], [3.604, 9.909, 17.969], [7.193, 9.467, 17.918], [1.342, 3.086, 16.212], [3.37, 2.065, 17.682], [7.384, 4.425, 18.078], [4.811, 4.779, 13.628], [1.454, 7.192, 15.422], [3.117, 8.465, 13.696], [8.868, 3.375, 18.475], [0.136, 6.534, 16.397], [1.155, 2.837, 13.613], [0.352, 5.183, 17.666], [3.827, 10.051, 13.547], [5.488, 6.8, 15.911], [5.29, 3.341, 17.824], [6.569, 10.465, 15.806], [4.562, 0.27, 14.94], [3.12, 1.892, 15.464], [8.836, 3.453, 16.521], [5.519, 8.511, 16.118], [4.64, 3.354, 15.263], [9.84, 5.394, 15.137]]}, "run_times": ["melt and quench of 2 cells with the learned potential PET-MAD, 64 runs (164 atoms): 2,429 to 6,359 s each on 4 vCPUs (AMD EPYC, Intel Xeon).", "r²SCAN relaxation in VASP, 128 runs (164 atoms): 1,006 to 4,947 s each on 16 vCPUs (AMD EPYC, Intel Xeon).", "HSE06 single point in VASP, 4 runs (164 atoms): 1,212 to 1,855 s each on 16 vCPUs (AMD EPYC)."]}